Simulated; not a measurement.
{"material": "amorphous SiO₂/largely crystalline HfO₂ with an oxide layer of Li, at 10.9×10¹⁴ cations/cm²", "family": "thinner and thicker dipole layers between amorphous silica and largely crystalline hafnia", "design": {"dopant": "Li", "codopant": null, "share": 50, "cations": 12}, "added_cations_1e14_per_cm2": {"Li": 10.88}, "method": "Learned potentials made this structure. NEP89 quenched the two films, and PET-MAD relaxed them, and then, with every mass set to 25 u, melted the middle of the stack at 5000 K, held it at 3200 K for 4.5 ps, cooled it to 1400 K in 9 ps and then to 100 K, and relaxed it. r²SCAN at 500 eV (PAW, Γ point, dipole correction) then relaxed it for up to 12 steps, towards 0.12 eV/Å. Atoms tagged 0 stayed where the potentials put them, and those tagged 2 moved as one body. The undoped stacks' and crystalline oxides' values were calculated beforehand in the DFT code, with the same PAW files. A threshold shift is the vacuum step of a blank, which is the same stack with a layer of HfO₂, less this stack's. The blank's layer has as many cations as this one. What HSE06 adds to the blank is taken from a blank with eight. No cell was tested for whether bonds still join the silica to the hafnia.", "check_against_measurements": "At this dose the method failed its check. With La, Al and Y, mean shifts from the blank were 0.37 V off, where predicting no shift gives 0.29, though the three came out in the measured order. From the stack with no layer, which wasn't the check's zero, they were 0.20 V off. The measured values were interpolated or scaled from other doses, and the other elements and quantities are unchecked at this one. No measured shift was compared for Li.", "limits": "There is no silicon channel, gate metal or fixed charge, and the layer was put at the interface by hand. The potentials have no explicit long-range electrostatics. PET-MAD's energies favour large dipoles more than r²SCAN's do, so it probably exaggerates differences between layers. The slab's free faces can set its gap. The melt's height is fixed by an assumed volume for each oxide, which the added thickness mostly repeats.", "note": "This is one small glass. Its step scatters from glass to glass by 0.6 to 1.2 V, depending on the layer, so only the mean of many is a prediction. A state's shares are as the DFT code divides it among the atoms, and another division would give other shares.", "zero_of_the_shifts": "The blank only adds HfO₂ to HfO₂, which should shift nothing, yet its vacuum step lies 0.41 ± 0.05 V from that of the stack with no layer, for an unknown cause. So the zero of these shifts is unsure by about that much, and those from the blank were mostly more negative than the measured ones.", "threshold_shift_of_all_cells_V": {"mean": -1.073, "standard_error": 0.085, "cells": 125, "mean_from_the_stack_with_no_layer": -0.671}, "r2SCAN": {"vacuum_step_hafnia_less_silica_eV": -0.527, "slab_gap_eV": 4.463, "highest_filled_state_shares": {"O": 0.95, "Si": 0.0, "Hf": 0.04, "Li": 0.01}, "lowest_empty_state_shares": {"O": 0.66, "Si": 0.27, "Hf": 0.01, "Li": 0.06}, "threshold_shift_V": -2.019, "largest_force_left_eV_per_angstrom": 0.108, "dopants": {"Li": {"effective_coordination_number": 3.32, "oxygen_bond_angstrom": 1.974, "share_of_its_oxygens_on_Si": 0.72, "share_of_its_oxygens_on_Hf": 0.59}}, "Si_O_Si_bridges": 40, "oxygens_on_one_Si": 16, "O_O_bonds": 0}, "structure_from_the_learned_potentials": {"cell_angstrom": [10.5, 10.5, 28.0], "elements": "O O Si O O O O Si Si O O Si O O O Si O O Si Si Si O O Si O O O Si O O Si Si O O O O O Si Si O O O Si Si O O Si O O Si O O O O O O O O O Si O Si Si O O O O Si Si O O Si Hf O O O Hf Hf O O O Hf O Hf O Hf Hf O O Hf Hf O O O O Hf O O O O Hf Hf O Hf Hf O O O O O O O O O Hf Hf Hf Hf O O O O O Hf O O Hf O O O O Hf O O O Hf Hf O O O Hf O O O O O O Li Li Li Li O O Li Li Li Li Li Li Li Li O", "tags": "100010111010110001101101111100110011101101010001000101011110010100001000112212121111212222222122211212122112112211121222122111111112122211221221111111111111111111", "positions_angstrom": [[1.839, 0.447, 12.964], [0.514, 7.755, 8.099], [7.578, 5.099, 6.138], [5.448, 2.96, 7.492], [10.464, 9.886, 11.21], [6.96, 9.418, 5.92], [0.05, 7.098, 16.875], [6.232, 3.498, 14.28], [3.003, 0.284, 9.657], [1.35, 4.02, 5.553], [0.09, 8.863, 18.734], [0.034, 3.964, 6.538], [1.798, 1.095, 10.396], [4.987, 8.739, 12.65], [3.249, 5.728, 5.784], [6.077, 6.374, 8.391], [7.47, 6.648, 5.564], [9.64, 6.261, 9.56], [1.213, 1.856, 13.661], [3.808, 7.034, 6.548], [3.674, 3.436, 12.74], [6.305, 2.28, 15.31], [5.039, 7.69, 5.719], [0.276, 7.18, 15.247], [3.157, 4.723, 11.838], [7.42, 2.33, 9.968], [7.079, 3.358, 12.91], [0.844, 0.652, 11.592], [6.71, 7.757, 7.824], [0.316, 5.029, 7.729], [7.851, 0.913, 9.374], [3.761, 8.291, 11.624], [4.504, 6.445, 7.922], [2.979, 3.756, 7.625], [4.342, 2.169, 12.053], [2.449, 8.06, 12.478], [8.391, 5.363, 11.59], [4.164, 3.02, 8.449], [8.36, 6.564, 10.513], [8.586, 8.008, 11.165], [4.05, 3.232, 5.301], [1.914, 5.855, 9.617], [5.555, 2.891, 5.885], [8.873, 9.537, 11.638], [9.461, 0.794, 8.732], [3.743, 1.508, 8.857], [9.966, 0.881, 7.202], [0.101, 1.912, 12.376], [0.534, 10.145, 6.89], [2.902, 4.169, 6.033], [2.411, 9.718, 8.629], [6.811, 6.3, 9.879], [6.595, 4.036, 5.373], [2.234, 3.097, 13.52], [0.008, 2.388, 6.925], [4.51, 7.067, 14.66], [6.396, 8.905, 15.073], [3.742, 9.804, 10.768], [4.045, 6.934, 10.682], [0.559, 6.25, 8.74], [9.084, 4.483, 5.972], [5.657, 7.916, 13.97], [1.488, 8.949, 7.543], [4.282, 4.249, 9.63], [8.576, 0.774, 6.392], [6.12, 1.372, 5.71], [6.996, 5.216, 7.673], [7.029, 0.372, 6.646], [3.336, 5.453, 10.377], [2.605, 8.134, 6.657], [6.599, 0.377, 8.271], [6.583, 7.89, 6.2], [1.453, 1.962, 17.264], [2.666, 7.225, 17.171], [6.383, 5.48, 22.691], [1.464, 0.232, 20.885], [4.091, 3.808, 18.561], [2.575, 8.978, 21.167], [8.15, 3.542, 17.029], [9.241, 3.73, 20.687], [5.662, 0.251, 17.185], [1.492, 5.419, 17.301], [8.221, 0.2, 16.871], [9.402, 3.752, 18.576], [3.941, 1.982, 22.655], [1.528, 9.021, 17.33], [10.489, 0.228, 22.272], [3.994, 0.232, 20.691], [9.19, 1.981, 22.646], [2.578, 1.981, 21.176], [7.825, 5.479, 21.163], [9.188, 5.484, 22.643], [6.385, 8.974, 22.692], [2.851, 1.944, 18.962], [1.132, 1.98, 22.699], [5.24, 0.226, 22.276], [3.992, 3.728, 20.692], [0.314, 0.185, 17.054], [9.619, 4.169, 13.963], [6.711, 3.727, 20.884], [4.092, 7.121, 18.569], [5.238, 7.226, 22.27], [8.834, 9.824, 13.192], [5.239, 3.727, 22.277], [7.827, 1.978, 21.169], [0.111, 1.99, 18.761], [5.129, 5.47, 17.952], [1.462, 3.729, 20.886], [5.328, 8.606, 18.272], [2.87, 9.056, 19.009], [9.239, 7.228, 20.68], [6.711, 0.228, 20.882], [0.082, 5.497, 18.742], [5.396, 2.353, 18.407], [8.202, 5.504, 13.605], [10.486, 3.729, 22.275], [6.868, 9.053, 17.038], [2.575, 5.481, 21.169], [1.131, 5.482, 22.693], [9.243, 0.233, 20.684], [8.057, 9.056, 18.995], [3.989, 7.227, 20.685], [6.384, 1.976, 22.696], [4.159, 0.242, 18.485], [8.082, 1.864, 19.025], [0.977, 8.657, 15.172], [9.448, 0.179, 18.592], [2.788, 0.219, 17.02], [2.753, 5.435, 19.059], [9.457, 7.0, 14.356], [0.312, 3.737, 16.95], [10.486, 7.229, 22.267], [1.369, 5.968, 15.094], [1.458, 7.23, 20.875], [3.941, 8.977, 22.642], [7.825, 8.978, 21.161], [6.939, 1.881, 17.188], [6.915, 7.102, 13.359], [6.709, 7.228, 20.874], [1.133, 8.976, 22.692], [9.216, 7.17, 18.542], [9.19, 8.98, 22.637], [3.94, 5.482, 22.647], [8.088, 5.443, 19.062], [7.898, 10.412, 10.666], [2.811, 3.736, 17.01], [4.654, 3.946, 13.956], [4.056, 0.358, 12.474], [9.513, 3.48, 15.634], [8.948, 2.879, 12.752], [6.247, 2.184, 11.566], [7.84, 7.285, 17.076], [6.793, 4.872, 14.985], [7.388, 4.11, 10.36], [4.944, 5.475, 15.288], [8.131, 8.425, 14.106], [7.063, 5.434, 17.331], [2.795, 7.095, 14.14], [9.891, 0.136, 15.361], [0.899, 4.629, 13.899], [1.283, 9.11, 13.364], [0.662, 1.728, 15.128]]}, "structure_after_r2SCAN": {"cell_angstrom": [10.5, 10.5, 28.0], "elements": "O O Si O O O O Si Si O O Si O O O Si O O Si Si Si O O Si O O O Si O O Si Si O O O O O Si Si O O O Si Si O O Si O O Si O O O O O O O O O Si O Si Si O O O O Si Si O O Si Hf O O O Hf Hf O O O Hf O Hf O Hf Hf O O Hf Hf O O O O Hf O O O O Hf Hf O Hf Hf O O O O O O O O O Hf Hf Hf Hf O O O O O Hf O O Hf O O O O Hf O O O Hf Hf O O O Hf O O O O O O Li Li Li Li O O Li Li Li Li Li Li Li Li O", "tags": "100010111010110001101101111100110011101101010001000101011110010100001000112212121111212222222122211212122112112211121222122111111112122211221221111111111111111111", "positions_angstrom": [[1.546, 0.288, 12.768], [0.514, 7.755, 8.099], [7.578, 5.099, 6.138], [5.448, 2.96, 7.492], [10.376, 9.614, 10.982], [6.96, 9.418, 5.92], [-0.376, 6.63, 16.504], [5.759, 3.234, 14.108], [2.971, 0.297, 9.653], [1.35, 4.02, 5.553], [-0.387, 8.363, 18.364], [0.034, 3.964, 6.538], [1.649, 1.035, 10.242], [4.775, 8.591, 12.586], [3.249, 5.728, 5.784], [6.077, 6.374, 8.391], [7.47, 6.648, 5.564], [9.652, 6.244, 9.582], [0.771, 1.654, 13.396], [3.808, 7.034, 6.548], [3.269, 3.264, 12.612], [5.822, 1.865, 14.926], [5.039, 7.69, 5.719], [-0.079, 6.724, 14.896], [2.914, 4.605, 11.718], [7.413, 2.2, 10.101], [6.58, 3.279, 12.692], [0.654, 0.458, 11.342], [6.71, 7.757, 7.824], [0.316, 5.029, 7.729], [7.848, 0.831, 9.388], [3.6, 8.214, 11.516], [4.504, 6.445, 7.922], [2.979, 3.756, 7.625], [3.974, 2.018, 11.91], [2.227, 7.939, 12.237], [8.291, 5.056, 11.426], [4.164, 3.02, 8.449], [8.314, 6.373, 10.5], [8.446, 7.781, 11.255], [4.05, 3.232, 5.301], [1.916, 5.834, 9.549], [5.555, 2.891, 5.885], [8.821, 9.327, 11.539], [9.461, 0.794, 8.732], [3.743, 1.508, 8.857], [9.966, 0.881, 7.202], [-0.246, 1.655, 12.041], [0.534, 10.145, 6.89], [2.902, 4.169, 6.033], [2.411, 9.718, 8.629], [6.753, 6.236, 9.868], [6.595, 4.036, 5.373], [1.763, 2.923, 13.239], [0.008, 2.388, 6.925], [4.204, 6.794, 14.481], [6.277, 8.489, 14.754], [3.661, 9.781, 10.753], [4.013, 6.848, 10.637], [0.559, 6.25, 8.74], [9.084, 4.483, 5.972], [5.391, 7.558, 13.753], [1.488, 8.949, 7.543], [4.31, 4.218, 9.634], [8.576, 0.774, 6.392], [6.12, 1.372, 5.71], [6.996, 5.216, 7.673], [7.029, 0.372, 6.646], [3.287, 5.397, 10.344], [2.605, 8.134, 6.657], [6.599, 0.377, 8.271], [6.583, 7.89, 6.2], [0.988, 1.461, 16.934], [2.224, 6.716, 16.794], [5.882, 4.946, 22.307], [0.963, -0.302, 20.501], [3.616, 3.285, 18.175], [2.074, 8.445, 20.783], [7.738, 2.96, 16.616], [8.74, 3.197, 20.302], [5.194, -0.28, 16.777], [1.033, 4.905, 16.928], [7.768, -0.284, 16.527], [8.92, 3.243, 18.197], [3.44, 1.448, 22.271], [1.074, 8.525, 16.974], [9.988, -0.305, 21.888], [3.493, -0.301, 20.307], [8.688, 1.448, 22.262], [2.077, 1.448, 20.792], [7.324, 4.946, 20.779], [8.687, 4.951, 22.258], [5.884, 8.441, 22.307], [2.374, 1.43, 18.592], [0.631, 1.446, 22.315], [4.739, -0.308, 21.892], [3.49, 3.195, 20.308], [-0.135, -0.315, 16.664], [9.207, 3.726, 13.653], [6.209, 3.194, 20.5], [3.618, 6.611, 18.196], [4.737, 6.693, 21.885], [8.827, 9.607, 13.099], [4.738, 3.194, 21.893], [7.326, 1.445, 20.784], [-0.369, 1.467, 18.415], [4.618, 4.961, 17.487], [0.96, 3.196, 20.501], [4.85, 8.107, 17.933], [2.391, 8.538, 18.631], [8.738, 6.695, 20.296], [6.21, -0.306, 20.497], [-0.387, 5.01, 18.368], [4.907, 1.819, 18.01], [7.785, 5.083, 13.442], [9.985, 3.196, 21.89], [6.456, 8.55, 16.768], [2.074, 4.948, 20.785], [0.63, 4.948, 22.309], [8.742, -0.3, 20.3], [7.58, 8.546, 18.622], [3.488, 6.693, 20.301], [5.883, 1.442, 22.311], [3.703, -0.275, 18.096], [7.579, 1.35, 18.649], [0.7, 8.154, 14.818], [8.996, -0.318, 18.217], [2.348, -0.285, 16.641], [2.283, 4.912, 18.675], [9.098, 6.589, 14.01], [-0.143, 3.241, 16.641], [9.985, 6.695, 21.882], [0.979, 5.495, 14.735], [0.957, 6.696, 20.49], [3.44, 8.444, 22.257], [7.324, 8.445, 20.777], [6.472, 1.358, 16.808], [6.513, 6.648, 13.016], [6.208, 6.695, 20.49], [0.632, 8.443, 22.307], [8.767, 6.644, 18.17], [8.689, 8.446, 22.252], [3.438, 4.948, 22.262], [7.605, 4.9, 18.67], [7.864, 10.201, 10.557], [2.344, 3.209, 16.634], [4.177, 3.708, 13.894], [3.828, 0.216, 12.556], [9.159, 2.856, 15.254], [8.547, 2.708, 12.108], [5.86, 2.067, 11.416], [7.389, 6.754, 16.728], [6.376, 4.528, 14.893], [7.056, 4.028, 10.315], [4.489, 5.205, 15.3], [7.874, 8.05, 13.686], [6.623, 4.916, 16.907], [2.457, 6.897, 13.968], [9.364, -0.285, 14.919], [0.412, 4.379, 13.396], [0.983, 8.91, 13.134], [0.179, 1.394, 14.823]]}, "run_times": ["melt and quench of 2 cells with the learned potential PET-MAD, 64 runs (162 atoms): 2,382 to 5,534 s each on 4 vCPUs (AMD EPYC, Intel Xeon).", "r²SCAN relaxation, 125 runs (162 atoms): 84 to 815 s each on 16 vCPUs (AMD EPYC, Intel Xeon).", "HSE06 single point, 4 runs (162 atoms): 413 to 590 s each on 16 vCPUs (AMD EPYC)."]}